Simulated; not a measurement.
{"formula": "Sc3Au4Si4", "space_group": "Immm", "property": "optical response and colour of a metal", "method": {"name": "r²SCAN", "program": "dft", "known_error": "In our tests on 21 metals, its reflectance near 633 nm missed the measured one by 4 percentage points in the median, but by 19 to 28 in copper, TiN and AuAl₂, and in an earlier test by 38 in VN."}, "notes": ["The spectrum is that of independent particles, without local fields or spin–orbit coupling. The free electrons' damping isn't calculated, but taken as 0.1 eV. The transitions between bands are smeared by 0.1 eV, and their lifetimes, which would smooth peaks and dips, are left out.", "A reflectance is a flat surface's at normal incidence, and the colour is that of its mirror reflection in daylight. They and ε are means over polarisations. The film is free-standing and has that mean ε, and the sunlight is AM1.5G. The sphere is far smaller than the wavelength, and a value for a range is a mean over photon energy.", "r²SCAN puts the filled d bands of Au too high, so any transitions from them begin too low, in a true metal by some tenths of an eV.", "The lowest plasmon is taken as the first energy at which ε₁ rises through zero with an ε₂ under 2, or under 5 if that zero is sharp. The strongest peak of energy loss can lie far higher. Over 8 eV ε₁ often grazes zero, so the plasmon can be many eV wide, and another zero could have counted. Its energy hasn't been tested against measurement."], "values": {"unscreened_plasma_energy_of_free_electrons_eV": 2.76, "least_unscreened_plasma_energy_over_polarisations_eV": 1.95, "polarisation_of_plasmon_and_onset": "along a", "lowest_plasmon_eV": 15.47, "interband_onset_eV": null, "reflectance_percent": {"450 nm": 49, "550 nm": 51, "633 nm": 52, "650 nm": 53}, "permittivity_at_633_nm": {"ε1": 7.3, "ε2": 23}, "interband_ε2": {"0.5 eV": 35, "0.75 eV": 21, "1 eV": 21, "1.25 eV": 21, "1.5 eV": 23, "2 eV": 23, "3 eV": 17, "5 eV": 8.3}, "colour_CIELAB": {"L*": 77, "a*": 0, "b*": 2, "C*": 2}, "sunlight_absorbed_by_an_opaque_piece_percent": 48, "daylight_through_a_10_nm_film_percent": 21, "width_of_hyperbolic_range_eV": 0.0, "absorption_of_a_small_sphere_in_water_um2_per_um3": {"400 to 700 nm": 12, "700 to 1350 nm": 4.3}, "mean_interband_ε2_from_800_to_2500_nm": 23}, "structure": {"cell": {"a": 4.103, "b": 6.835, "c": 13.687}, "sites": [["Sc", "2a", 0, 0, 0], ["Sc", "4j", 0.5, 0, 0.3781], ["Au", "8l", 0, 0.2959, 0.3341], ["Si", "4h", 0, 0.1747, 0.5], ["Si", "4i", 0, 0, 0.2168]], "relaxed_in": "r²SCAN", "starting_structure": "a calculated one from the Alexandria database"}, "ground_state": {"method": "r²SCAN", "program": "dft", "energy_above_hull_meV_per_atom": 51, "magnetic_order": "none"}, "notes_on_the_results": {"notes": ["The free electrons' plasma energy is 2.76 eV (3.7 along a, 2.4 along b and 1.9 along c). The plasmon is given for light polarised along a, where the crystal conducts best. That polarisation's ε₁ first rises through zero at 1.05 eV, but with an ε₂ of 19 that is too damped to count as a plasmon. The lowest zero that is sharp, or has little loss, is the plasmon at 15.47 eV.", "For light polarised along a, the ε₂ of the transitions between bands is already over 1 at 0.3 eV, the lowest energy that is looked at, so no onset is given. A clear window, in which it stays under 1 just above the plasmon, is looked for only where the plasmon lies under 5 eV.", "At 633 nm, depending on the polarisation, it reflects 52% along a, 49% along b and 55% along c, a contrast of 6 points.", "The absorption of a small sphere of it in water has no strong, clear peak between 0.5 and 5 eV, but rises to 64 μm² per μm³ by 5 eV. The sphere's plasmon needs ε₁ near −3.5 and a small ε₂.", "From 2.89 eV to 3.65 eV, ε₁ is negative for one polarisation and positive for another, and that is the widest of several such stretches. But to count as hyperbolic it has to be larger in size than ε₂ in both, and no such range is 0.05 eV wide. Within that stretch it comes nearest at 3.56 eV, where ε is −2.2 + 15i along a, 1.1 + 14i along b and −0.80 + 16i along c."]}, "run_times": {"this_property": ["r²SCAN single point with independent-particle optics (11 atoms, 432 k-points, 135 bands, k·p interpolation between the k-points): 2.4 min on 4 vCPUs (AMD EPYC)."]}}